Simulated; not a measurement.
{"formula": "Mg2AgAuGa", "space_group": "P2_1/m", "property": "relaxed structure and formation energy", "method": {"name": "r²SCAN", "program": "our DFT code", "known_error": "On alloys and other crystals with few anions or none in our tests, it missed measured formation enthalpies by 0.05 eV per atom and volumes by 1.5% on average. Its competing phases and elements may have used any of our builds. Put on one zero, their energies agreed within 0.13 meV per atom in nine of ten, but about one magnetic run in fifty ended in another state."}, "notes": ["A learned potential took the relaxation's first steps, and DFT finished it. No distortion of lower symmetry was looked for, except any that an order of spins or orbitals brings, so the crystal may be unstable against one.", "The values with spin–orbit coupling rest on a further run, with no atom moved. All the others leave it out. In our tests on six compounds, our DFT code and VASP differed by 0.01 eV per atom on average in the coupling's effect on the formation energy.", "The hull is built from a list of measured and predicted phases of these elements, in the same method. Most of those were relaxed by a learned potential and then loosely by DFT, which in a few left the potential's cell as it was.", "In our tests the cohesive energies of 22 transition metals missed by 0.4 eV per atom on average, and a compound carries its elements' errors in proportion.", "The states at the Fermi level are averaged over about 0.1 eV.", "A label such as Mg1 counts that element's sites, in the structure's order.", "The formation energy is relative to hcp Mg, fcc Ag, fcc Au and α-Ga.", "Our list of phases has no other structure of this formula, so none was compared."], "structure": {"cell": {"a": 5.955, "b": 4.365, "c": 7.518, "beta": 111.21}, "sites": [["Mg", "2e", 0.0278, 0.25, 0.1956], ["Mg", "2e", 0.6088, 0.25, 0.4162], ["Ag", "2e", 0.1025, 0.25, 0.6151], ["Au", "2e", 0.653, 0.25, 0.8044], ["Ga", "2e", 0.3385, 0.25, 0.9829]], "relaxed_in": "r²SCAN", "before_relaxation": {"source": "a calculated one from the Alexandria database", "space_group": "P2_1/m", "cell": {"a": 5.887, "b": 4.456, "c": 7.591, "beta": 110.51}, "sites": [["Mg", "2e", 0.0185, 0.25, 0.1966], ["Mg", "2e", 0.6024, 0.25, 0.4122], ["Ag", "2e", 0.1043, 0.25, 0.6139], ["Au", "2e", 0.6627, 0.25, 0.802], ["Ga", "2e", 0.3365, 0.25, 0.9837]]}}, "values": {"formation_energy_eV_per_atom": -0.313, "energy_above_hull_meV_per_atom": 41, "cohesive_energy_eV_per_atom": 2.82, "band_gap_eV": 0.0, "states_at_fermi_level_per_eV_per_atom": 0.28, "unenhanced_sommerfeld_coefficient_mJ_per_K2_per_mol_of_atoms": 0.65, "density_g_per_cm3": 7.71, "volume_Å3_per_atom": 18.22, "magnetic_order": "none", "formation_energy_with_spin_orbit_eV_per_atom": -0.326, "band_gap_with_spin_orbit_eV": 0.0, "states_at_fermi_level_with_spin_orbit_per_eV_per_atom": 0.27, "dimensions_of_bonding": 3, "is_polar": false, "nearest_neighbours_Å": {"Ag–Ga": 2.61, "Au–Ga": 2.67, "Mg–Ag": 2.77, "Mg–Ga": 2.85}, "neighbours": {"Mg1": "3 Ga (1 at 2.85 and 2 at 3.03 Å), 3 Ag (2 at 2.86 and 1 at 3.02 Å), 3 Au (2 at 2.89 and 1 at 2.98 Å) and 2 Mg at 3.25 and 3.46 Å", "Mg2": "3 Ag (1 at 2.77 and 2 at 2.84 Å), 3 Au (1 at 2.83 and 2 at 2.84 Å), 4 Mg (2 at 3.03, 1 at 3.25 and 1 at 3.46 Å) and 1 Ga at 3.07 Å", "Ag": "1 Ga at 2.61 Å, 6 Mg at 2.77 to 3.02 Å, 2 Ag at 2.78 Å and 1 Au at 3.07 Å", "Au": "3 Ga (1 at 2.67 and 2 at 2.70 Å), 6 Mg at 2.83 to 2.98 Å and 1 Ag at 3.07 Å", "Ga": "1 Ag at 2.61 Å, 3 Au (1 at 2.67 and 2 at 2.70 Å), 4 Mg (1 at 2.85, 2 at 3.03 and 1 at 3.07 Å) and 2 Ga at 2.86 Å"}, "lowest_mixture_of_other_formulas": [{"formula": "Mg2AgAu", "space_group": "Fm-3m", "share_of_atoms": 0.4, "formation_energy_eV_per_atom": -0.433, "structure_is_from": "the Materials Project"}, {"formula": "MgAgGa", "space_group": "P-62m", "share_of_atoms": 0.3, "formation_energy_eV_per_atom": -0.156, "structure_is_by_analogy": true}, {"formula": "MgAuGa", "space_group": "P-62m", "share_of_atoms": 0.3, "formation_energy_eV_per_atom": -0.447, "structure_is_from": "the Materials Project"}], "energy_above_that_mixture_meV_per_atom": 41}, "notes_on_the_results": {"notes": ["No lower state came from starting with parallel spins."]}, "run_times": {"relaxation_and_ground_state": ["The learned potential PET-MAD, first guess at the structure, which DFT may not use (10 atoms): 12 s on 4 vCPUs (AMD EPYC).", "Our DFT code, r²SCAN single point, 2 runs (10 atoms): 13 s (160 k-points, light settings) and 14 s (48 k-points, spin-polarised) on 4 vCPUs (AMD EPYC).", "Our DFT code, r²SCAN single point, 3 runs (10 atoms): from 8 s (160 k-points, spin-polarised, light settings) to 9 s (490 k-points) on 16 vCPUs (AMD EPYC), summing to 26 s.", "Our DFT code, r²SCAN relaxation, 2 runs (10 atoms): 15 s (210 k-points, 8 steps) and 23 s (490 k-points, 6 steps) on 16 vCPUs (AMD EPYC).", "Our DFT code, r²SCAN single point with band energies (10 atoms, 240 k-points, bands at 358 k-points): 14 s on 16 vCPUs (AMD EPYC).", "Our DFT code, r²SCAN single point with density of states (10 atoms, 96 k-points, 768-point k-mesh for the density of states): 10 s on 16 vCPUs (AMD EPYC).", "Our DFT code, r²SCAN+SOC single point with density of states (10 atoms, 96 k-points, 768-point k-mesh for the density of states): 30 s on 16 vCPUs (AMD EPYC).", "Together these used 34 vCPU-minutes."]}}